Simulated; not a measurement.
{"formula": "Mg3In2Sn6", "space_group": "P-1", "property": "relaxed structure and formation energy", "method": {"name": "r²SCAN", "program": "dft", "known_error": "On alloys and other crystals with few anions or none in our tests, it missed measured formation enthalpies by 0.05 eV per atom and volumes by 1.5% on average. Its competing phases and elements may have used any of our builds. Put on one zero, their energies agreed within 0.13 meV per atom in nine of ten, but about one magnetic run in fifty ended in another state."}, "notes": ["A learned potential took the relaxation's first steps, and DFT finished it. No distortion of lower symmetry was looked for, except any that an order of spins or orbitals brings, so the crystal may be unstable against one.", "The values with spin–orbit coupling rest on a further run, with no atom moved. All the others leave it out.", "The hull is built from a list of measured and predicted phases of these elements, in the same method. Most of those were relaxed by a learned potential and then loosely by DFT, which in a few left the potential's cell as it was.", "The states at the Fermi level are averaged over about 0.1 eV.", "A label such as Mg1 counts that element's sites, in the structure's order.", "The formation energy is relative to hcp Mg, tetragonal In and grey Sn.", "Our list of phases has no other structure of this formula, so none was compared.", "r²SCAN puts grey tin, the reference for Sn, about 0.1 eV per atom too far below white tin, the metal (against the real difference in Mehl et al., arXiv:2010.07168). So a metal's formation energy can be about 0.1 eV too high for each Sn atom, as our fit to measured intermetallics also finds, with a wide scatter. That changes its energy above the hull only where elemental Sn is a competing phase."], "caution": "Some of these results are doubtful; see the notes after them.", "structure": {"cell": {"a": 5.666, "b": 5.734, "c": 8.952, "alpha": 99.82, "beta": 87.08, "gamma": 101.35}, "sites": [["Mg", "1a", 0, 0, 0], ["Mg", "2i", 0.1989, 0.097, 0.3751], ["In", "2i", 0.1556, 0.5583, 0.1605], ["Sn", "2i", 0.2628, 0.6476, 0.524], ["Sn", "2i", 0.2999, 0.191, 0.7215], ["Sn", "2i", 0.4309, 0.7667, 0.8685]], "relaxed_in": "r²SCAN", "before_relaxation": {"source": "a calculated one from the Alexandria database", "space_group": "P-1", "cell": {"a": 5.713, "b": 5.774, "c": 8.726, "alpha": 93.41, "beta": 92.24, "gamma": 99.69}, "sites": [["Mg", "1a", 0, 0, 0], ["Mg", "2i", 0.1857, 0.1024, 0.3643], ["In", "2i", 0.0981, 0.5501, 0.1772], ["Sn", "2i", 0.2704, 0.6532, 0.5382], ["Sn", "2i", 0.3353, 0.1797, 0.7231], ["Sn", "2i", 0.464, 0.7365, 0.9012]]}}, "values": {"formation_energy_eV_per_atom": 0.047, "energy_above_hull_meV_per_atom": 153, "cohesive_energy_eV_per_atom": 2.63, "band_gap_eV": 0.0, "states_at_fermi_level_per_eV_per_atom": 0.43, "unenhanced_sommerfeld_coefficient_mJ_per_K2_per_mol_of_atoms": 1.01, "density_g_per_cm3": 6.0, "volume_Å3_per_atom": 25.54, "magnetic_order": "none", "formation_energy_with_spin_orbit_eV_per_atom": 0.049, "band_gap_with_spin_orbit_eV": 0.0, "states_at_fermi_level_with_spin_orbit_per_eV_per_atom": 0.43, "dimensions_of_bonding": 3, "is_polar": false, "nearest_neighbours_Å": {"Mg–Sn": 3.04, "Sn–Sn": 3.13, "In–Sn": 3.24}, "neighbours": {"Mg1": "6 Sn (2 at 3.10, 2 at 3.17 and 2 at 3.42 Å), 4 In (2 at 3.25 and 2 at 3.39 Å) and 2 Mg at 3.52 Å", "Mg2": "8 Sn at 3.04 to 3.56 Å, 2 Mg at 3.27 and 3.52 Å and 2 In at 3.32 and 3.57 Å", "In": "6 Sn at 3.24 to 3.47 Å, 4 Mg at 3.25 to 3.57 Å and 1 In at 3.35 Å", "Sn1": "6 Sn at 3.13 to 3.44 Å, 4 Mg at 3.17 to 3.26 Å and 1 In at 3.28 Å", "Sn2": "4 Mg (3 at 3.06 to 3.17 and 1 at 3.56 Å), 5 Sn at 3.18 to 3.44 Å and 2 In at 3.24 and 3.28 Å", "Sn3": "3 Mg (1 at 3.04, 1 at 3.10 and 1 at 3.42 Å), 4 Sn at 3.18 to 3.29 Å and 3 In (1 at 3.24, 1 at 3.26 and 1 at 3.47 Å)"}, "lowest_mixture_of_other_formulas": [{"formula": "Mg2Sn", "space_group": "Fm-3m", "share_of_atoms": 0.409, "formation_energy_eV_per_atom": -0.26, "structure_is_from": "the Materials Project"}, {"formula": "Sn", "share_of_atoms": 0.409}, {"formula": "In", "share_of_atoms": 0.182}], "energy_above_that_mixture_meV_per_atom": 153}, "notes_on_the_results": {"notes": ["The crystal's relaxation moved far from the starting structure.", "No moments survive from a start with parallel spins."]}, "run_times": {"relaxation_and_ground_state": ["The learned potential PET-MAD, first guess at the structure, which DFT may not use (11 atoms): 9 s on 4 vCPUs (Intel Xeon).", "r²SCAN single point (11 atoms, 40 k-points, spin-polarised): 24 s on 4 vCPUs (AMD EPYC).", "r²SCAN single point, 3 runs (11 atoms): from 7 s (120 k-points, light settings) to 16 s (336 k-points) on 16 vCPUs (AMD EPYC), summing to 38 s.", "r²SCAN relaxation, 2 runs (11 atoms): 44 s (150 k-points, 11 steps) and 46 s (336 k-points, 7 steps) on 16 vCPUs (AMD EPYC).", "r²SCAN single point with band energies (11 atoms, 168 k-points, bands at 450 k-points): 23 s on 16 vCPUs (AMD EPYC).", "r²SCAN single point with density of states (11 atoms, 75 k-points, 600-point k-mesh for the density of states): 16 s on 16 vCPUs (AMD EPYC).", "r²SCAN+SOC single point with density of states (11 atoms, 75 k-points, 600-point k-mesh for the density of states): 67 s on 16 vCPUs (AMD EPYC).", "Together these used 65 vCPU-minutes."]}}